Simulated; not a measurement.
{"fragment": "WHBr4", "formula": "WHBr4", "face": "W(110)", "about": "Part of a network of reactions for the thermal atomic layer deposition of W on itself. The slab was cut from the crystal at rev-vdW-DF2's lattice (a = 3.172 Å), and is 6.7 Å thick, with its lowest 50% of atoms held. In rev-vdW-DF2's tests of this slab with Cl, CO and an adatom, a finer k-mesh than the energies' moved an energy of adsorption by up to 0.04 eV (2.1%), a wider cell (where the site was the same) by 0.010 eV (0.5%), and more held layers by 0.02 eV (0.8%), where the percentages are of those energies' mean size.", "method": "Plane-wave PAW DFT. rev-vdW-DF2 made the structures and vibrations, from starts that learned potentials proposed, and r²SCAN+rVV10, optB88-vdW and RPBE are single points on those structures. optB88-vdW is close kin to rev-vdW-DF2, so their agreement shows little, and RPBE has no dispersion, so it binds large fragments too weakly. A star marks what is adsorbed. Each fragment is alone in its cell on a clean face, where a film that grows is crowded and rough. Energies are electronic, with no zero-point energy unless they say so. The slab is W64, with its lowest 32 atoms held, in a cell of 1.14 nm² by 25 Å, with a dipole correction. Its k-mesh is 3×3 for structures and 3×3 for energies, which are extrapolated from a Gaussian smearing of 0.2 eV. Each energy had a search for lower electronic states. rev-vdW-DF2's also tested for a magnet, and the other methods have spin only where it found one. Free molecules and solids were relaxed in rev-vdW-DF2 too, in cells and meshes of their own, and each method has one cutoff for them and the slab. Atoms count as bonded within 1.22 times the sum of their covalent radii plus 0.1 Å, and hollows of different stacking aren't told apart. Wavenumbers are with the slab held still, so by the reduced mass the stretch of a bond to one of its atoms is too low, by up to about half where that atom is much the lighter.", "search": "The learned potential PET-MAD relaxed 112 starts, which were made by docking it at random sites. It then tried 96 changes to the lowest. Another learned potential relaxed 144 more starts. DFT relaxed 6 of the proposed structures.", "known_errors": ["Against 9 binding energies of H, O and small molecules on Ru, Rh and Ir, derived from measurements, the mean absolute error was 0.33 eV (29% of the mean size) in rev-vdW-DF2, 0.49 (43%) in r²SCAN+rVV10, 0.33 (29%) in optB88-vdW and 0.29 (25%) in RPBE. In rev-vdW-DF2, all of them were too strong. RPBE's error is mostly that of NH₃ and two alkanes, which it binds too weakly or not at all. In rev-vdW-DF2, 7 differences between them of over 0.2 eV (0.61 on average) were 25% off, and 100% had the right sign. So rev-vdW-DF2 missed our pass mark (0.2 eV and 25%, with differences under 50% off and 85% right in sign). Trends between faces are barely tested. No measured case had a halogen, a precursor or a large ligand, or was on Mo or a compound.", "In all 26 whole reactions that were checked against tabulated enthalpies (of metal halides, carbonyls and RuO₄), all four methods put the way from the gaseous precursor to the film too far uphill, by a mean 1.6 to 1.9 eV a molecule (47% to 57% of the mean size). Their spread doesn't show this error, and how it's shared among the steps is unknown.", "A random 75 early fragments were searched again, about three times as hard and from another seed. In rev-vdW-DF2 that found a state over 0.1 eV lower (3% of a mean formation energy) in 6 of them, by at most 0.8 eV. The larger ones among them had had about 50 to 65 starts on PET-MAD, where later ones have 112."], "first_starts_that_became_something_else_on_PET-MAD": {"WHBr* + 3 Br*": 35, "WHBr2* + 2 Br*": 18, "WHBr3* + Br*": 17, "WBr4* + H*": 8, "others": 8}, "outcome": "No minimum was found in which it stays whole. In rev-vdW-DF2 the lowest of its starts relaxed to WHBr* + 3 Br*.", "run_times": ["a search for a fragment's poses with the learned potential PET-MAD (70 atoms): 627 s on 16 vCPUs (Intel Xeon).", "relaxations with a learned potential, and not DFT (70 atoms): 36 s on one shared H100.", "rev-vdW-DF2 relaxation of a slab, 7 runs (64 to 70 atoms): 78 to 650 s each on 16 vCPUs (AMD EPYC, Intel Xeon).", "rev-vdW-DF2 single point on a slab, with a search for lower electronic states, 2 runs (64 atoms): 122 to 322 s each on 16 vCPUs (AMD EPYC, Intel Xeon).", "r²SCAN+rVV10 single point on a slab, with a search for lower electronic states (64 atoms): 151 s on 16 vCPUs (AMD EPYC).", "optB88-vdW single point on a slab, with a search for lower electronic states (64 atoms): 45 s on 16 vCPUs (AMD EPYC).", "RPBE single point on a slab, with a search for lower electronic states (64 atoms): 29 s on 16 vCPUs (AMD EPYC)."]}